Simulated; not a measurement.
{"formula": "CsSCN", "space_group": "Pnma", "property": "relaxed structure and ground state", "method": {"name": "r²SCAN+D4", "program": "dft", "in_general": "The crystal is relaxed with density functional theory in a plane-wave PAW code, using r²SCAN+D4, with spin. That is r²SCAN, a meta-GGA functional, with the D4 correction for dispersion forces. DFT starts from a learned potential's guess (PET-MAD or PET-OMat) where that lies near the starting structure, and from the starting structure too where the guess goes far. A few collinear magnetic orders are tried wherever a moment survives, and the relaxation keeps the starting symmetry unless such an order lowers it. All this is at 0 K, for perfectly ordered crystals, without zero-point energy, spin–orbit coupling or a Hubbard U. D4 adds an attraction between pairs of atoms, whose strength goes by their elements, their numbers of neighbours and their estimated charges, and a term for triples. For many elements the pairs' strength can change abruptly with the number of neighbours, which put steps of up to 40 meV per atom in the energies of their measured crystals as we scaled the cells. Such steps turned up with Be, Na, Mg, K, Ca, Cr, Mn, Fe, Co, Ni, Rb, Sr, Tc, Ru, Pd, In, Sn, Cs, Ba, Eu, Re, Os, Tl and Pb, though seldom with some of them. Smaller ones, of up to about 7 meV per atom, also turned up with some of the other elements, most often Mo and W."}, "notes": ["The dispersion term of r²SCAN+D4 can change abruptly with an atom's number of neighbours. As we scaled measured crystals' cells, this put steps of up to 5 meV per atom in the energies of some with Cs. We didn't check this crystal or its elements' references for such a step. One could make its cell and energy wrong."], "structure": {"cell": {"a": 7.986, "b": 6.252, "c": 8.382}, "sites": [["Cs", "4c", 0.1762, 0.25, 0.1087], ["C", "4c", 0.1719, 0.25, 0.5602], ["N", "4c", 0.2856, 0.25, 0.4704], ["S", "4c", 0.0185, 0.25, 0.6885]], "relaxed_in": "r²SCAN+D4", "starting_structure": "a calculated one from the Materials Project", "before_relaxation": {"space_group": "Pnma", "cell": {"a": 8.129, "b": 6.44, "c": 8.51}, "sites": [["Cs", "4c", 0.1805, 0.25, 0.1048], ["C", "4c", 0.1735, 0.25, 0.5589], ["N", "4c", 0.285, 0.25, 0.4678], ["S", "4c", 0.0241, 0.25, 0.6874]]}}, "values": {"volume_Å3_per_atom": 26.16, "density_g_per_cm3": 3.03, "formation_energy_eV_per_atom": -0.564, "band_gap_eV": 4.74, "least_direct_gap_eV": 4.74, "magnetic_order": "none"}, "notes_on_the_results": {"notes": ["Relaxed CsSCN: space group Pnma, 16 atoms in the primitive cell, 26.16 Å³ per atom, 3.03 g/cm³", "Neighbours: Cs has 4 N (1 at 3.16, 1 at 3.19 and 2 at 3.35 Å), 2 C at 3.38 Å and 4 S (1 at 3.70, 1 at 3.74 and 2 at 3.88 Å) [1 more C at 3.78 Å]. C has 1 N at 1.18 Å, 1 S at 1.63 Å (N–C–S 178°) and 2 Cs at 3.38 Å. N has 1 C at 1.18 Å and 4 Cs (1 at 3.16, 1 at 3.19 and 2 at 3.35 Å). S has 1 C at 1.63 Å and 4 Cs (1 at 3.70, 1 at 3.74 and 2 at 3.88 Å).", "Formation energy: −0.564 eV per atom, from bcc Cs (space group Im-3m), graphite (space group P6_3/mmc), N₂ molecules and orthorhombic S₈ (space group Fddd).", "Magnetism: no moments survive from a start with parallel spins.", "Band gap (r²SCAN+D4): 4.74 eV, direct, at a point near k = (0, 0.25, 0.5). The valence bands are as high at the zone-boundary point k = (0, 0, 0.5), to within 0.01 eV. Here k is in the reciprocal axes of the conventional cell."]}, "run_times": {"this_calculation": ["r²SCAN+D4 single point, 2 runs (16 atoms): 10 s (96 k-points) and 14 s (24 k-points, spin-polarised) on 4 vCPUs (Intel Xeon).", "r²SCAN+D4 relaxation (16 atoms, 24 k-points, 5 steps): 13 s on 4 vCPUs (Intel Xeon).", "r²SCAN+D4 single point with band energies, 2 runs (16 atoms, 24 k-points): 5 s (bands at 32 k-points) and 7 s (bands at 58 k-points) on 16 vCPUs (AMD EPYC).", "r²SCAN+D4 single point with band energies (16 atoms, 24 k-points, bands at 20 k-points): 10 s on 4 vCPUs (Intel Xeon).", "Together these used 6.3 vCPU-minutes."]}}